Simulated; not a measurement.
{"formula": "C9H12N6O5", "space_group": "P-1", "property": "Bader charges", "method": {"name": "r²SCAN+rVV10, with Bader's analysis of the density", "program": "our DFT code", "known_error": "In our tests on over 100 crystals, our DFT code's and VASP's mean charges of an element differed by 0.01 e in the median, and by about 0.3 e at most, in perchlorates, where our DFT code's match a calculation with all the electrons."}, "notes": ["Sites are numbered by element in the order of the structure's list, and are given only where an element's atoms differ by 0.05 e or more.", "A Bader charge is not an oxidation state: in a salt it's usually smaller, and in an alloy it also counts how the atoms share the space.", "Our own script averages the atoms' charges, and gives any maximum of the density on a bond between two like atoms of a non-metal or metalloid to those atoms.", "The remaining notes are on the crystal's structure and ground state.", "In a crystal of molecules, the gap in r²SCAN+rVV10 was typically 35 to 45% narrower than by G₀W₀ in our tests."], "structure": {"cell": {"a": 7.41, "b": 8.112, "c": 9.557, "alpha": 80.31, "beta": 89.08, "gamma": 75.64}, "sites": [["C", "2i", 0.0052, 0.2666, 0.0059], ["C", "2i", 0.0793, 0.8594, 0.1722], ["C", "2i", 0.1565, 0.0215, 0.6649], ["C", "2i", 0.1828, 0.6976, 0.9448], ["C", "2i", 0.1887, 0.1582, 0.5436], ["C", "2i", 0.2304, 0.4416, 0.4643], ["C", "2i", 0.3212, 0.7574, 0.0143], ["C", "2i", 0.3964, 0.8926, 0.2091], ["C", "2i", 0.4148, 0.3904, 0.3918], ["H", "2i", 0.0993, 0.3657, 0.1594], ["H", "2i", 0.1246, 0.9862, 0.334], ["H", "2i", 0.1176, 0.4731, 0.3847], ["H", "2i", 0.18, 0.9002, 0.6248], ["H", "2i", 0.1998, 0.3299, 0.6782], ["H", "2i", 0.2296, 0.5564, 0.5101], ["H", "2i", 0.2548, 0.0058, 0.7526], ["H", "2i", 0.2698, 0.2869, 0.038], ["H", "2i", 0.355, 0.0312, 0.2089], ["H", "2i", 0.4102, 0.8231, 0.3181], ["H", "2i", 0.4642, 0.5673, 0.7855], ["H", "2i", 0.472, 0.1394, 0.8439], ["O", "2i", 0.1398, 0.5507, 0.773], ["O", "2i", 0.1958, 0.1345, 0.419], ["O", "2i", 0.408, 0.4698, 0.2591], ["O", "2i", 0.447, 0.7094, 0.5486], ["O", "2i", 0.4825, 0.7393, 0.9759], ["N", "2i", 0.0328, 0.9362, 0.285], ["N", "2i", 0.051, 0.19, 0.8921], ["N", "2i", 0.1369, 0.3087, 0.073], ["N", "2i", 0.2059, 0.3072, 0.5768], ["N", "2i", 0.2484, 0.6087, 0.841], ["N", "2i", 0.2599, 0.84, 0.1289]], "relaxed_in": "r²SCAN+rVV10", "starting_structure": "a measured one from the Crystallography Open Database"}, "values": {"mean_charges_e": {"C": 1.01, "H": 0.28, "O": -1.11, "N": -1.15}, "charges_of_unlike_sites_e": {"C1": 1.23, "C2": 1.7, "C3": 0.35, "C4": 0.51, "C5": 1.54, "C6": 0.36, "C7": 1.46, "C8": 0.26, "C9": 1.71, "H1": 0.51, "H2": 0.53, "H3": 0.07, "H4": 0.11, "H5": 0.49, "H6": 0.12, "H7": 0.08, "H8": 0.52, "H9": 0.08, "H10": 0.11, "H11": 0.64, "H12": 0.09, "O1": -0.59, "O2": -1.24, "O3": -1.23, "O4": -1.25, "O5": -1.24, "N1": -1.31, "N2": -1.31, "N3": -1.32, "N4": -1.31, "N5": -0.37, "N6": -1.28}, "mean_basin_volumes_Å3": {"C": 6.5, "H": 4.3, "O": 16.8, "N": 13.0}}, "ground_state": {"method": "r²SCAN+rVV10", "program": "our DFT code", "energy_above_hull_meV_per_atom": 204, "magnetic_order": "none"}, "run_times": {"this_property": ["Our DFT code, r²SCAN+rVV10 single point with Bader charges (64 atoms, 75 k-points): 58 s on 16 vCPUs (Intel Xeon)."]}}